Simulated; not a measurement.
{"formula": "Nb2Ru5Ge", "space_group": "Pbam", "property": "Mössbauer parameters", "of": {"nucleus": "99Ru"}, "method": {"name": "r²SCAN", "program": "dft", "known_error": "In our tests its isomer shifts missed 11 measured ones by 0.06 mm/s on average, of a range of 1.9."}, "notes": ["The parameters are for atoms at rest. Velocities are for the γ ray of 89.4 keV. The coupling is eQVzz, for the excited level's tabulated quadrupole moment Q of +231 mb (Stone, IAEA, INDC(NDS)-0833, 2021). A site's number counts its element's sites in the structure's order.", "The isomer shift is against Ru metal, from the density at the nucleus by a straight line that is fitted to the measured shifts of 11 sites. Four of those are complex ions, which we calculated in salts of our own choice. We haven't compared this nucleus's calculated couplings with measured ones.", "Where the asymmetry is near 1, the signs and Vzz's axis say little."], "caution": "Some of these results are doubtful; see the notes after them.", "structure": {"cell": {"a": 5.393, "b": 10.615, "c": 4.058}, "sites": [["Nb", "4g", 0.1732, 0.1402, 0], ["Ru", "2b", 0, 0, 0.5], ["Ru", "4g", 0.1854, 0.3908, 0], ["Ru", "4h", 0.0793, 0.75, 0.5], ["Ge", "2d", 0, 0.5, 0.5]], "relaxed_in": "r²SCAN", "starting_structure": "a calculated one from the Alexandria database"}, "values": {"sites": {"Ru1": {"isomer_shift_mm_per_s": -0.17, "quadrupole_coupling_mm_per_s": 0.64, "Vzz_1e21_V_per_m2": 8.32, "asymmetry": 0.06, "Vzz_axis": "at 54° to its shortest bond (to Nb)"}, "Ru2": {"isomer_shift_mm_per_s": -0.19, "quadrupole_coupling_mm_per_s": 0.23, "Vzz_1e21_V_per_m2": 2.91, "asymmetry": 1.0}, "Ru3": {"isomer_shift_mm_per_s": -0.08, "quadrupole_coupling_mm_per_s": 0.4, "Vzz_1e21_V_per_m2": 5.2, "asymmetry": 0.34, "Vzz_axis": "at 25° to its shortest bond (to Ru)"}}, "mean_isomer_shift_mm_per_s": -0.14}, "ground_state": {"method": "r²SCAN", "program": "dft", "energy_above_hull_meV_per_atom": 0, "magnetic_order": "none"}, "notes_on_the_results": {"notes": ["At Ru2 the asymmetry is so near 1 that the quadrupole coupling and Vzz have no sign.", "By Löwdin's projections, Ru1's d orbitals hold 7.33 electrons, and dxy + dx²−y² − (dxz + dyz)/2 − dz² is 0.00, with z along the axis of Vzz; Ru2's d orbitals hold 7.37 electrons, and dxy + dx²−y² − (dxz + dyz)/2 − dz² is −0.01, with z along the axis of Vzz; Ru3's d orbitals hold 7.30 electrons, and dxy + dx²−y² − (dxz + dyz)/2 − dz² is +0.04, with z along the axis of Vzz. These counts move charge from anions to cations, so they compare only between sites with like neighbours, and to about 0.03 electron. A positive imbalance makes Vzz more positive, but uneven p orbitals, which aren't counted, often outweigh it."]}, "run_times": {"this_property": ["r²SCAN single point with electric field gradients, 2 runs (16 atoms): 14 s (378 k-points) and 26 s (800 k-points) on 16 vCPUs (AMD EPYC).", "r²SCAN single point (16 atoms, 378 k-points): 20 s on 16 vCPUs (AMD EPYC).", "Together these used 16 vCPU-minutes."]}}